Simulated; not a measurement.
{"formula": "SbB3O6", "space_group": "C2", "property": "Seebeck coefficient against doping and temperature", "of": {"carriers": "holes"}, "method": {"name": "Boltzmann equation at a constant relaxation time, on HSE06's bands with spin–orbit coupling, as our own script fitted them to its levels and r²SCAN's", "program": "The DFT code and BoltzTraP2 26.3.1", "known_error": "In our only tests with gaps over 1 eV in r²SCAN, on three oxides and TiCoSb, whose gaps reach 2.2 eV, it fell short of all 14 measured coefficients, typically by a third."}, "notes": ["BoltzTraP2 interpolated the bands from 367 k-points that symmetry leaves distinct, and misses further points near the edges by about 1 meV.", "Each mass is that of one parabolic band with as many holes and the same conductivity or Seebeck coefficient.", "The values without an axis are for grains of all orientations side by side. In so low a symmetry the axes are the conductivity's principal ones, which are found anew at each doping and temperature.", "While one sign of carrier conducts, the coefficient depends on how the relaxation time changes with energy, and not on its length. The second set of values has scattering in proportion to the density of states, which in doped crystals missed measurements by more, nearly always falling short, and sometimes had the wrong sign.", "Doping only moves the Fermi level in the static crystal's bands, which is crude at 10²¹ per cm³. Phonon drag and polarons are left out, and whether the crystal can be so doped or so heated isn't calculated.", "The remaining notes are on the crystal's structure and ground state.", "The gap in r²SCAN is typically 20 to 30% too narrow, by our tests."], "caution": "Some of these results are doubtful; see the notes after them.", "values": {"net_doping_per_cm3": [1e+18, 1e+19, 1e+20, 1e+21], "seebeck_coefficient_microvolt_per_K": {"300 K": [658, 460, 266, 93], "600 K": [741, 542, 345, 158], "900 K": [787, 588, 390, 198]}, "seebeck_coefficient_with_scattering_by_density_of_states_microvolt_per_K": {"300 K": [606, 408, 218, 67], "600 K": [696, 497, 301, 119], "900 K": [748, 550, 353, 166]}, "seebeck_coefficient_by_axis_microvolt_per_K": {"best conducting": {"300 K": [666, 468, 272, 95], "600 K": [743, 545, 347, 158], "900 K": [786, 588, 390, 196]}, "second": {"300 K": [650, 452, 258, 92], "600 K": [739, 540, 344, 160], "900 K": [787, 589, 391, 200]}, "third": {"300 K": [626, 427, 232, 74], "600 K": [716, 518, 322, 149], "900 K": [792, 594, 398, 219]}}, "conductivity_over_relaxation_time_1e18_per_ohm_m_s": {"300 K": [0.0099, 0.098, 0.97, 8.5], "600 K": [0.0084, 0.084, 0.83, 7.6], "900 K": [0.0074, 0.074, 0.73, 6.8]}, "conductivity_over_relaxation_time_by_axis_1e18_per_ohm_m_s": {"best conducting": {"300 K": [0.018, 0.18, 1.8, 17], "600 K": [0.016, 0.16, 1.6, 15], "900 K": [0.014, 0.14, 1.4, 13]}, "second": {"300 K": [0.0097, 0.097, 0.94, 7.8], "600 K": [0.0079, 0.079, 0.78, 7.1], "900 K": [0.0069, 0.069, 0.69, 6.4]}, "third": {"300 K": [0.0017, 0.016, 0.15, 0.94], "600 K": [0.0011, 0.011, 0.11, 0.86], "900 K": [0.00091, 0.0091, 0.09, 0.81]}}, "fermi_level_below_the_valence_band_top_eV": {"300 K": [-0.14, -0.08, -0.01, 0.09], "600 K": [-0.33, -0.21, -0.09, 0.06], "900 K": [-0.54, -0.36, -0.18, 0.02]}, "conductivity_mass_in_electron_masses": {"300 K": [2.9, 2.9, 2.9, 3.3], "600 K": [3.3, 3.3, 3.4, 3.7], "900 K": [3.8, 3.8, 3.9, 4.1]}, "seebeck_mass_in_electron_masses": {"300 K": [3.6, 3.6, 3.6, 3.3], "600 K": [3.4, 3.4, 3.4, 3.3], "900 K": [3.2, 3.2, 3.2, 3.1]}, "highest_power_factor_over_relaxation_time_1e10_W_per_m_K2_s": {"300 K": 9.1, "600 K": 19, "900 K": 27}, "doping_at_that_power_factor_per_cm3": {"300 K": 4e+20, "600 K": 1e+21, "900 K": 1e+21}, "seebeck_coefficient_at_that_power_factor_microvolt_per_K": {"300 K": 160, "600 K": 161, "900 K": 198}, "gap_of_these_bands_eV": 5.29}, "structure": {"cell": {"a": 7.122, "b": 5.016, "c": 6.421, "beta": 105.62}, "sites": [["Sb", "2a", 0, 0, 0], ["B", "2b", 0, 0.7339, 0.5], ["B", "4c", 0.2454, 0.5781, 0.302], ["O", "4c", 0.0932, 0.9133, 0.6876], ["O", "4c", 0.1481, 0.5671, 0.4536], ["O", "4c", 0.1984, 0.7259, 0.1166]], "relaxed_in": "r²SCAN", "starting_structure": "a calculated one, made by putting other elements into a structure from the Materials Project or the Crystallography Open Database and relaxing it with the learned potential PET-OMat"}, "ground_state": {"method": "r²SCAN", "program": "dft", "energy_above_hull_meV_per_atom": 0, "magnetic_order": "none"}, "notes_on_the_results": {"notes": ["The bands are r²SCAN's, corrected by a fit to HSE06's own levels at 65 k-points. Near the edges the fit misses a point that is left out of it by about 1 meV, on average.", "The bands have a gap of 5.29 eV, against a gap of 4.43 eV in r²SCAN with spin–orbit coupling.", "Within 0.3 eV of their top, the valence bands have maxima at the zone-boundary point k = (1, 0, −0.5) (one valley). Here k is in the reciprocal axes of the conventional cell. Valleys with a barrier of under 15 meV between them count as one.", "The highest power factor is sought among the dopings of 10¹⁷ to 10²¹ per cm³ that give the coefficient the carriers' own sign, and leave the Fermi level within 0.5 eV of the gap. At 900 K it is still rising at one of those limits."]}, "run_times": {"this_property": ["r²SCAN+SOC single point with band energies, 5 runs (10 atoms, 96 k-points): from 6 s (bands at 17 k-points) to 21 s (bands at 224 k-points) on 16 vCPUs (AMD EPYC), summing to 57 s.", "Gaussian-process model of a hybrid's correction to the bands, 3 runs: 1 to 2 s each on 4 vCPUs (Intel Xeon), summing to 5 s.", "HSE06+SOC single point with band energies, 2 runs (10 atoms, 48 k-points, light settings): 52 s (bands at 20 k-points) and 56 s (bands at 28 k-points) on 16 vCPUs (AMD EPYC).", "BoltzTraP2, band interpolation and Boltzmann transport (10 atoms, 6 bands, 367 irreducible k-points): 9 s on 4 vCPUs (Intel Xeon).", "BoltzTraP2, band interpolation and search for valleys (10 atoms, 6 bands, 367 irreducible k-points): 6 s on 4 vCPUs (Intel Xeon).", "Together these used 45 vCPU-minutes."]}}